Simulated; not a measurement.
{"formula": "La2CuAl6Si4", "space_group": "R-3m", "property": "electric field gradients and quadrupole couplings", "method": {"name": "r²SCAN", "program": "dft", "known_error": "In our tests on 74 crystals, 83 quadrupole couplings of various elements lay typically 10% from the measured ones, and within 25% four times in five, though small ones can be far off."}, "caution": "Some of these results are doubtful; see the notes after them.", "values": {"sites": null}, "structure": {"cell": {"a": 4.166, "c": 52.684}, "sites": [["La", "6c", 0, 0, 0.4321], ["Cu", "3a", 0, 0, 0], ["Al", "6c", 0, 0, 0.0468], ["Al", "6c", 0, 0, 0.1844], ["Al", "6c", 0, 0, 0.32], ["Si", "6c", 0, 0, 0.1361], ["Si", "6c", 0, 0, 0.2709]], "relaxed_in": "r²SCAN", "starting_structure": "a guess, made by putting other elements into another crystal's structure, and relaxing or resizing it with learned potentials"}, "ground_state": {"method": "r²SCAN", "program": "dft", "energy_above_hull_meV_per_atom": 3, "magnetic_order": "none"}, "notes_on_the_results": {"notes": ["The gradients are for atoms at rest. Vzz is the tensor's principal value of largest size, in 10²¹ V/m², and η its asymmetry. C_Q is the size of eQVzz/h, for ⁶³Cu, which has spin 3/2 and Q = −220 mb (Stone, IAEA, INDC(NDS)-0833, 2021). A site's number counts its element's sites in the structure's order. None is given as a value, since a gradient at Cu didn't settle.", "The gradient at Cu didn't settle, since its Vzz of about +0.58 changes by 0.15 on a coarser mesh of k-points.", "Vzz at other sites: La +0.12, Al1 −1.29, Al2 −0.10, Al3 +1.34, Si1 −0.54, Si2 −0.73. Vzz at La is unsure, since it changes much with the k-points.", "At another element's site that isn't called unsure, a coarser mesh of k-points may change the gradient by up to a quarter, or by 0.04 × 10²¹ V/m² where it is small."]}, "run_times": {"this_property": ["r²SCAN single point with electric field gradients (13 atoms, 675 k-points): 7 s on 16 vCPUs (AMD EPYC).", "r²SCAN single point with electric field gradients (13 atoms, 361 k-points): 15 s on 4 vCPUs (AMD EPYC).", "Together these used 2.9 vCPU-minutes."]}}